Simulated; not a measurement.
{"formula": "TlZnBe3F9", "space_group": "P-6c2", "property": "refractive index and optical absorption", "method": {"name": "r²SCAN by independent particles, moved to HSE06's gap, without excitons, local fields, phonons or spin–orbit coupling", "program": "dft", "known_error": "In our tests on 54 crystals with direct gaps over 1.2 eV, it missed the refractive index measured below the gap by 3% on average, while Abbe numbers were about a quarter too high, and absorption near the edge was often only half the measured."}, "notes": ["If p, d or f levels of Tl form a band edge, spin–orbit coupling mixes them, which can shrink the spread between polarisations.", "The onsets share the error of HSE06's gap. In our tests on ten halides of Tl or Pb, HSE06 without spin–orbit coupling missed the measured gap by 0.3 eV on average, either way.", "In our tests on five halides of Tl or Pb, HSE06's gap with the coupling was 0.4 to 1.0 eV narrower than the measured one.", "The remaining notes are on the crystal's structure and ground state.", "Without spin–orbit coupling, the gap in r²SCAN of a halide of Tl or Pb is typically about 10% too narrow.", "With spin–orbit coupling a gap in r²SCAN is usually too narrow, so it needn't be nearer the real one than the gap without."], "caution": "Some of these results are doubtful; see the notes after them.", "values": {"refractive_index_at_long_wavelengths": 1.48, "electronic_permittivity": 2.18, "refractive_index_at_589_nm": 1.49, "birefringence_at_long_wavelengths": 0.003, "birefringence_at_589_nm": 0.002, "abbe_number": 56, "onset_of_direct_absorption_at_1_per_μm_eV": 6.53, "onset_above_band_gap_eV": 0.08, "onset_of_direct_absorption_at_10_per_μm_eV": 6.63, "direct_absorption_at_589_nm_per_μm": 0, "efficiency_of_an_ideal_solar_cell_0.5_μm_thick_by_direct_absorption_percent": 0.0}, "structure": {"cell": {"a": 6.674, "c": 9.661}, "sites": [["Tl", "2a", 0, 0, 0], ["Zn", "2c", "1/3", "2/3", 0], ["Be", "6k", 0.4549, 0.057, 0.25], ["F", "6k", 0.4259, 0.2782, 0.25], ["F", "12l", 0.0818, 0.4203, 0.119]], "relaxed_in": "r²SCAN", "starting_structure": "a guess, made by putting other elements into another crystal's structure, and relaxing or resizing it with learned potentials"}, "ground_state": {"method": "r²SCAN", "program": "dft", "energy_above_hull_meV_per_atom": 0, "magnetic_order": "none"}, "notes_on_the_results": {"notes": ["Every transition is moved up by 0.80 eV, which makes the least direct gap 6.53 eV, as in HSE06. The band gap in HSE06 is 6.46 eV, and without phonons nothing is absorbed between the two.", "The transition across r²SCAN's least direct gap, at Γ, is allowed: its Kane energy 2|p|²/m is 2.32 eV, as a mean over polarisations (0.00 across c and 6.9 along c).", "Some polarisation reaches 1 per μm at 6.53 eV, and at 7.32 eV all of them do, a spread of 0.79 eV. By axis, it is first reached at 7.32 eV across c and 6.53 eV along c.", "Up to 14 eV, the mean ε₂, smoothed by 0.1 eV, has 6 peaks, of which the lowest in energy and the most prominent are 0.95 at 6.8 eV, 1.9 at 7.6 eV, 2.4 at 8.6 eV and 1.2 at 9.5 eV.", "Spin–orbit coupling, which is left out, narrows the least direct gap by 0.24 eV, and may move the onsets by as much."]}, "run_times": {"this_property": ["HSE06 single point with band energies (28 atoms, 18 k-points, bands at 2 k-points): 31 s on 16 vCPUs (Intel Xeon).", "r²SCAN single point with independent-particle optics (28 atoms, 75 k-points, 181 bands, k·p interpolation between the k-points): 1.9 min on 4 vCPUs (Intel Xeon).", "r²SCAN single point with independent-particle optics (28 atoms, 75 k-points, 1 k-point for the optics, 57 empty bands): 41 s on 4 vCPUs (Intel Xeon).", "Together these used 19 vCPU-minutes."]}}